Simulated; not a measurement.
{"formula": "Sr5Ti4MoO15", "space_group": "Cmmm", "property": "magnetic ground state among collinear orders", "method": {"name": "r²SCAN+U (U = 1.4 eV on Ti and 2.7 eV on Mo)", "program": "dft", "known_error": "On oxides and halides with a U in our tests, it told rightly whether a magnet has a net moment or is an antiferromagnet in 158 of 184, missed measured ordered moments by 0.3 μB on average, and gave an order to 10 of 11 that really have none. Its competing phases and elements may have used one too. Put on one zero, their energies agreed within 0.13 meV per atom in nine of ten, but about one magnetic run in fifty ended in another state."}, "notes": ["The moments are spins alone, and a site's is that within a sphere whose radius is about 0.4 of its atom's shortest bond. That holds only a third to three quarters of a 4d or 5d ion's spin.", "A label such as O1 counts that element's sites, in the structure's order."], "caution": "Some of these results are doubtful; see the notes after them.", "structure": {"cell": {"a": 5.567, "b": 27.889, "c": 3.911}, "sites": [["Sr", "2a", 0, 0, 0], ["Sr", "4i", 0, 0.2004, 0], ["Sr", "4i", 0, 0.3966, 0], ["Ti", "4j", 0, 0.1009, 0.5], ["Ti", "4j", 0, 0.2994, 0.5], ["Mo", "2c", 0.5, 0, 0.5], ["O", "2b", 0.5, 0, 0], ["O", "4f", 0.25, 0.25, 0.5], ["O", "4i", 0, 0.1016, 0], ["O", "4i", 0, 0.2996, 0], ["O", "8q", 0.2453, 0.0516, 0.5], ["O", "8q", 0.2489, 0.3491, 0.5]], "relaxed_in": "r²SCAN+U (U = 1.4 eV on Ti and 2.7 eV on Mo)", "starting_structure": "a guess, made by putting other elements into another crystal's structure, and relaxing or resizing it with learned potentials"}, "values": {"magnetic_order": "antiferromagnetic", "kind_of_order_is_decided_in_this_method": true, "net_moment_μB_per_formula_unit": 0.0, "site_moments_μB": {"Mo": [1.03, -1.03], "O1": [0.08, -0.08]}, "list_of_orders": [{"order": "the ground state's order (spins opposed in none of the Mo–Mo pairs at 3.91 Å, all at 5.57 Å and half at 14.22 Å)", "energy_meV_per_magnetic_atom": -27}, {"order": "spins opposed in none of the Mo–Mo pairs at 3.91 Å, none at 5.57 Å and all at 14.22 Å", "energy_meV_per_magnetic_atom": -0.1}, {"order": "parallel spins", "energy_meV_per_magnetic_atom": 0}, {"order": "spins opposed in all of the Mo–Mo pairs at 3.91 Å, all at 5.57 Å and half at 14.22 Å", "energy_meV_per_magnetic_atom": 67}]}, "ground_state": {"method": "r²SCAN+U", "program": "dft", "energy_above_hull_meV_per_atom": 5}, "notes_on_the_results": {"notes": ["By their coarse meshes of k-points, the list's energies can be several meV off.", "Spins are parallel out to 3.91 Å, and opposed in all of the Mo–Mo pairs at 5.57 Å and in all at 6.80 Å. The spins form alternating (110) layers, 5.5 Å apart. The pairs that O bridges at over 140° are Mo–O–Mo at 3.91 Å (180°), all parallel.", "This is the lowest state found from seven collinear starts. The list's distances and energies, per Mo, are from rougher runs with fewer k-points, on the structure relaxed from parallel spins. With the two compared states relaxed and with the full k-points, this state lies 33 meV per Mo below parallel spins. The list leaves out further states, from +96 up.", "The electrons with a U may settle in several states, and this is the lowest that a search found in this cell.", "The ground state's Fermi level lies about 1.0 eV above a gap of about 0.8 eV, with 4 electrons between them for every 50 atoms.", "The crystal comes out as a metal with its U, which suits insulators: a U favours moments, and an order of charges or orbitals that would open a gap can be missed."]}}